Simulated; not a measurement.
{"formula": "Li2CrO2", "space_group": "Immm", "property": "refractive index and optical absorption", "method": {"name": "r²SCAN+U by independent particles, moved to HSE06's gap, without excitons, local fields, phonons or spin–orbit coupling", "program": "dft", "known_error": "We have no test on magnets, and in our tests on 54 other crystals with direct gaps over 1.2 eV, it missed the refractive index measured below the gap by 3% on average."}, "notes": ["In a magnet one shift for all transitions is crude, and those within an ion's own shell, which colour many such crystals, are missing.", "The onsets share the error of HSE06's gap. In our tests on 44 magnetic insulators of 3d metals, HSE06 missed the measured gap, mostly an edge of absorption, by 0.7 eV on average, and was usually too wide.", "The remaining notes are on the crystal's structure and ground state.", "In our tests on oxides, the gap in r²SCAN with a U missed measured ones by 0.5 eV on average, and was about as often too wide as too narrow.", "r²SCAN+U can choose the wrong magnetic order, or give one to a crystal that really has none."], "caution": "Some of these results are doubtful; see the notes after them.", "values": {"refractive_index_at_long_wavelengths": 1.96, "electronic_permittivity": 3.82, "refractive_index_at_589_nm": 2.04, "refractive_index_at_589_nm_by_polarisation": {"along a": 1.99, "along b": 2.19, "along c": 1.92}, "birefringence_at_long_wavelengths": 0.184, "birefringence_at_589_nm": 0.268, "abbe_number": 15, "onset_of_direct_absorption_at_1_per_μm_eV": 3.56, "onset_above_band_gap_eV": 0.19, "onset_of_direct_absorption_at_10_per_μm_eV": 3.66, "direct_absorption_at_589_nm_per_μm": 0, "efficiency_of_an_ideal_solar_cell_0.5_μm_thick_by_direct_absorption_percent": 1.1}, "structure": {"cell": {"a": 2.895, "b": 3.617, "c": 9.594}, "sites": [["Li", "4i", 0, 0, 0.2844], ["Cr", "2a", 0, 0, 0], ["O", "4j", 0.5, 0, 0.1449]], "relaxed_in": "r²SCAN+U (U = 1 eV on Cr)", "starting_structure": "a calculated one from the Materials Project"}, "ground_state": {"method": "r²SCAN+U", "program": "dft", "energy_above_hull_meV_per_atom": 57, "magnetic_order": "antiferromagnetic"}, "notes_on_the_results": {"notes": ["Every transition is moved up by 1.02 eV, which makes the least direct gap 3.46 eV, as in HSE06. The band gap in HSE06 is 3.37 eV, and without phonons nothing is absorbed between the two.", "The transition across r²SCAN+U's least direct gap is weak: its Kane energy 2|p|²/m is 0.01 eV, as a mean over polarisations (0.00 along a, 0.04 along b and 0.00 along c). The first transition at that point whose mean Kane energy is 1 eV or more lies 0.84 eV higher.", "Some polarisation reaches 1 per μm at 3.51 eV, and at 3.60 eV all of them do, a spread of 0.09 eV. By axis, it is first reached at 3.56 eV along a, 3.52 eV along b and 3.60 eV along c.", "Up to 10 eV, the mean ε₂, smoothed by 0.1 eV, has 5 peaks, of which the lowest in energy and the most prominent are 7.2 at 4.3 eV, 2.4 at 6.0 eV, 4.1 at 7.3 eV and 4.8 at 8.6 eV.", "The order of its spins splits polarisations that the given structure makes alike, so the spread of the onsets is unsure, and the birefringence may owe something to that order.", "The remaining notes are on the crystal's structure and ground state.", "The crystal's relaxation began in space group C2/m with 10 atoms in the primitive cell, and ended within 0.03 Å of the higher symmetry of space group Immm.", "Learned potentials relaxed some other structures of this formula and put them higher, and DFT didn't calculate them, so one may still be lower.", "The lowest calculated mixture of competing phases rests on the fitted energy of Cr, with which that metal's compounds are usually off by 0.1 eV for each of its atoms, and seldom by over 0.3. Alloys and other metal-rich compounds of Cr are left out in r²SCAN+U, and one of them might lower the mixture."]}, "run_times": {"this_property": ["HSE06 single point with band energies (10 atoms, 80 k-points, bands at 7 k-points, spin-polarised): 19 s on 16 vCPUs (Intel Xeon).", "r²SCAN+U single point with independent-particle optics (10 atoms, 360 k-points, 90-point k-mesh for the optics, 68 bands, k·p interpolation between the k-points, spin-polarised): 37 s on 16 vCPUs (Intel Xeon).", "r²SCAN+U single point with independent-particle optics (10 atoms, 360 k-points, 1 k-point for the optics, 24 empty bands, spin-polarised): 13 s on 16 vCPUs (Intel Xeon).", "Together these used 18 vCPU-minutes."]}}